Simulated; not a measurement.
{"formula": "CoSb3", "space_group": "Im-3", "property": "the gap in a hybrid made for molecules, with unscreened exchange at long range", "method": {"name": "a long-range corrected hybrid, starting from the crystal as relaxed in r²SCAN", "program": "dft", "settings": {"hybrid": "CAM-B3LYP"}, "run_in": "CAM-B3LYP", "as_run": ["The DFT code calculated the crystal as relaxed in r²SCAN, with no atom moved, in CAM-B3LYP, which has 19% exact exchange at short range and 65% at long range, with parameters fitted to molecules."], "in_general": "CAM-B3LYP (Yanai et al., 2004) and LC-ωPBE (Vydrov and Scuseria, 2006) lack a crystal's screening. Spin–orbit coupling and zero-point motion are left out. Allowing for those, in our tests CAM-B3LYP's gaps were 1 to 3 eV too wide in semiconductors and main-group oxides, and LC-ωPBE's 4 to 5, reaching 5 and 7 with partly filled d shells. CAM-B3LYP was within about 1 eV in alkali halides and alkaline-earth fluorides. The DFT code gives the levels and the moments. Our own scripts find the band edges, taking levels between the k-mesh's points from a like hybrid of shorter range.", "caveats": ["If this gap lies between the filled and the empty d levels of Co, a hybrid may overstate it, since in pyrite HSE06 sets such levels over 1 eV farther apart than GW does (Zhang and Jiang, 2021, Front. Chem. 9, 747972)."]}, "notes": ["The DFT code calculated the crystal as relaxed in r²SCAN, with no atom moved, in CAM-B3LYP, which has 19% exact exchange at short range and 65% at long range, with parameters fitted to molecules."], "values": {"band_gap_by_CAM-B3LYP_in_eV": 2.67}, "structure": {"cell": {"a": 9.056}, "sites": [["Co", "8c", 0.25, 0.25, 0.25], ["Sb", "24g", 0, 0.1586, 0.334]], "relaxed_in": "r²SCAN", "starting_structure": "a measured one from the Crystallography Open Database"}, "notes_on_the_results": {"notes": ["Band gap (CAM-B3LYP): 2.67 eV, indirect, from Γ to P. The least direct gap is 2.81 eV, at Γ. If this gap lies between the filled and the empty d levels of Co, a hybrid may overstate it, since in pyrite HSE06 sets such levels over 1 eV farther apart than GW does (Zhang and Jiang, 2021, Front. Chem. 9, 747972). r²SCAN's own gap is 0.43 eV, and direct."]}, "run_times": {"this_calculation": ["CAM-B3LYP single point (16 atoms, 4×4×4 k-mesh): 84 s on 16 vCPUs (AMD EPYC).", "The DFT code, double-range-separated hybrid single point with band energies (16 atoms, 4×4×4 k-mesh, bands at 4 k-points): 4.7 min on 16 vCPUs (AMD EPYC).", "Together these used 97 vCPU-minutes."]}}